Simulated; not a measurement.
{"formula": "CuAlSe2", "space_group": "R3m", "property": "lattice thermal conductivity", "of": {"temperature_K": 300}, "method": {"name": "the phonons' Boltzmann equation with three-phonon, four-phonon and isotope scattering but none by electrons, and wave-like tunnelling between branches, on forces from r²SCAN", "program": "The DFT code, phono3py 4.13 and FourPhonon 1.3, with our own scripts for the force constants", "known_error": "In our tests near 300 K, some in PBEsol, crystals that were too anharmonic for this method or had imaginary modes came out at 0.3 to 4 times the measured value."}, "notes": ["The crystal is taken as perfectly ordered, and any mixing of its elements on one kind of site, as in a solid solution, would usually lower the conductivity, and greatly if their masses differ widely.", "In r²SCAN the crystal has no gap, or one of under 0.1 eV. Heat that electrons carry, which is most of a good metal's, is left out, and so is their scattering of phonons. In our test, InAs, InSb and black phosphorus, whose calculated gaps are under 0.1 eV, came within 13% of their measured conductivities. Cu, TiC and θ-TaN came within 15% of the lattice's part in published calculations that have that scattering, but W was 4 times as high. Al was about 2 to 3.5 times as high as published even without it. TiN, HfN, TaC and NbC, which were checked for their high values, were 4 to 9 times as high as published lattice parts.", "An element's sites are numbered in the order in which the structure lists them.", "The supercells' electrons are smeared by 0.2 eV, which weakens any anomaly that comes from the Fermi surface.", "Wavevectors q are in the reciprocal axes of the conventional cell.", "The remaining notes are on the crystal's structure and ground state.", "r²SCAN puts Cu's and Ag's filled d levels too high, so such a compound's gap is typically 0.6 to 1.1 eV too narrow, and can close."], "caution": "Some of these results are doubtful; see the notes after them.", "values": {"conductivity_W_per_m_K": null}, "structure": {"cell": {"a": 3.974, "c": 19.153}, "sites": [["Cu", "3a", 0, 0, 0], ["Al", "3a", 0, 0, 0.4798], ["Se", "3a", 0, 0, 0.3599], ["Se", "3a", 0, 0, 0.8664]], "relaxed_in": "r²SCAN", "starting_structure": "a calculated one from the Alexandria database"}, "ground_state": {"method": "r²SCAN", "program": "dft", "energy_above_hull_meV_per_atom": 99, "magnetic_order": "none"}, "notes_on_the_results": {"notes": ["The conductivity isn't settled, since at 300 K the calculated widths of its phonons are on average 11.2% of their frequencies, and we trust this perturbation theory only up to 8%. Without four-phonon scattering, whose calculated rates are unsure once they are so high, the mean width would be 4.8%. The fitted force constants give no imaginary phonon.", "The solution itself came to 3.35 W/(m K), as a mean over directions. That and the figures below may be far off, and count as no values. In our tests, crystals that were too anharmonic mostly came out at 0.4 to 0.9 times their measured conductivities, but CuI at 4 times. The force constants were fitted to the forces in 150 randomly displaced supercells, without the long-range forces of Born charges, which need a gap.", "By direction, the solution came to 3.88 W/(m K) in the plane of a and b, and 2.30 along c.", "The heat capacity is 1.76 MJ/(m³ K). In displacements as large as classical thermal motion's, the cubic forces are 21% of the harmonic ones. The strongest bonds set that figure, which says little of a loosely held atom. Over all the modes, most of which carry little heat, the phonons' widths are on average 11.2% of their frequencies, and would be 4.8% without four-phonon scattering. Four-phonon collisions make 36% of the scattering of those that carry the heat.", "Half of the heat is carried by phonons below 24 cm⁻¹, and nine tenths below 118, in a spectrum that reaches 443 and whose widest gap runs from 314 to 400. Half is carried by free paths of over 88 nm, in modes that hold 0.25% of the heat capacity. Half is carried by phonons that are faster than 2.1 km/s, and half by those that live longer than 44 ps. These medians follow whichever modes still carry the heat, so more scattering can raise them.", "By frequency, in steps of 20 cm⁻¹ from zero, the shares of the heat are 41, 21, 5, 5, 8, 11, 2, 1, 1 and 0%, with 5% above 200. By branch, counted from the lowest at each wavevector, the first 6 carry 37, 28, 4, 18, 6 and 2%, and the other 6 together 6%.", "These are the 8 modes with the largest shares of the heat on this mesh of 3,249 wavevectors, each with its number of equivalent wavevectors, its frequency, speed and lifetime, and their joint share: branch 2 at q = (1/19, 0, 0), ×6, 13 cm⁻¹, 2.5 km/s, 440 ps, 12.3%; branch 1 at q = (1/19, 0, 0), ×6, 11 cm⁻¹, 2.1 km/s, 390 ps, 7.8%; branch 1 at q = (0, 0, 1/3), ×2, 12 cm⁻¹, 2.0 km/s, 650 ps, 5.2%; branch 2 at q = (0, 0, 1/3), ×2, 12 cm⁻¹, 2.0 km/s, 650 ps, 5.2%; branch 1 at q = (1/19, 0, 1/3), ×6, 20 cm⁻¹, 2.4 km/s, 190 ps, 4.9%; branch 1 at q = (0, 1/19, 1/3), ×6, 14 cm⁻¹, 1.8 km/s, 280 ps, 4.1%; branch 2 at q = (1/19, 0, 1/3), ×6, 21 cm⁻¹, 2.8 km/s, 60 ps, 2.1%; branch 1 at q = (1/19, 1/19, 1/3), ×12, 24 cm⁻¹, 2.3 km/s, 45 ps, 1.6%. The modes nearest Γ also stand for the longer waves that the mesh misses, so their shares, and those of the lowest frequencies, depend on the mesh. The four-phonon rates are sampled at random, so the lifetime and share of a mode that is scattered mostly that way can be far off.", "It would be 70% higher without four-phonon scattering, 1% higher with one isotope of each element, and the same by relaxation times, which treat every collision as resisting the flow. Tunnelling between modes gives 4% of it, or 0.14 W/(m K), which is left out of the shares of the heat above. Our own correction for the longest sound waves, which phono3py's mesh samples poorly, gives 17% of the conductivity. In grains of 100 nm, whose walls scatter every phonon, it is 1.75 W/(m K), or 52% as much. That includes 0.11 W/(m K) of tunnelling, which was calculated again with the walls' scattering added to the modes' widths. Of the heat in those grains, tunnelling aside, half is carried below 81 cm⁻¹ and nine tenths below 178, and the lowest three branches carry 42%. With tunnelling, the conductivity within such a grain is 2.27 W/(m K) along a, 2.27 along b and 0.71 along c. Tunnelling isn't calculated again for the mean values without four-phonon scattering and with one isotope of each element, but is held at 0.14 W/(m K).", "By the fitted force constants, the lowest optical mode at Γ is 53 cm⁻¹, moving the atoms mostly perpendicular to c, with 63% of its kinetic energy on Se (42% on Se2 and 21% on Se1), 22% on Cu and 15% on Al; and the lowest mode of the waves that double the cell, at q = (0, 0, 3/2), is 37 cm⁻¹, moving the atoms mostly perpendicular to c, with 53% of its kinetic energy on Se (50% on Se1) and 46% on Cu. Under 40 cm⁻¹ the fit can be off by tens of cm⁻¹, and can hide a weak instability. A mode can be low because its atoms are heavy, so these shares needn't show which atom is held most loosely.", "At 300 K its phonons are strongly damped. Heat then also shifts their frequencies, which is left out, and can change the value by a third or more.", "A separate calculation of its harmonic spectrum, by frozen waves, found no imaginary mode at its own wavevectors.", "The remaining notes are on the crystal's structure and ground state.", "The crystal lies 99 meV per atom above another structure of this formula, a measured one (COD 1542202) in space group I-42d."]}, "run_times": {"this_property": ["Drawing of randomly displaced supercells: 1 s on 4 vCPUs (AMD EPYC).", "r²SCAN single point, 144 runs: from 7 s (16 atoms, 63 k-points) to 63 s (32 atoms, 75 k-points) on 16 vCPUs, summing to 45 min.", "r²SCAN single point, 10 runs (16 atoms): from 20 s (36 k-points) to 30 s (49 k-points) on 4 vCPUs (AMD EPYC), summing to 4.6 min.", "phono3py and FourPhonon, phonon Boltzmann transport with three-phonon scattering and randomly sampled four-phonon processes, after a fit of force constants to given forces (4 atoms, 3,249 three-phonon q-points): 2.5 min on 16 vCPUs (AMD EPYC).", "Together these used 13 vCPU-hours."]}}